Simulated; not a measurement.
{"material": "Ti₄P₃ on GaN(000-1)", "family": "contacts to nitride semiconductors", "design": {"semiconductor": "GaN", "face": "(000-1)", "contact": "Ti4P3"}, "name": "Ti₄P₃ on GaN(000-1)", "semiconductor": "GaN", "semiconductor_face": "(000-1)", "contact": "Ti4P3", "contact_structure": "relaxed from COD 1539452", "contact_space_group": "I-43d", "spin": "none, so any magnetic order is left out", "terminating_element": null, "segregated_element": null, "method": "Periodic cells of alternating semiconductor and contact, each with two interfaces and its own orientation of the contact, which takes the strain. The learned potential PET-MAD chose each cell's endings and arrangement. Our DFT code then relaxed all but the semiconductor's middle in r²SCAN (PAW, 480 eV). A barrier joins r²SCAN's Fermi level to the bulk's HSE06 band edges through the electrostatic potential in that middle, with spin–orbit coupling in the valence edge. It is the named face's, and the interface energy is the mean of that face's and the opposite one's. The interface energy is against the bulk semiconductor and the strained contact, whose strain energy is the learned potential's, at the chemical potentials given, which are in the middle of any range that is left free, and against the pure element for any added atoms. That with no reservoir has each cell at the potentials that favour it least, of those that the two crystals allow. A relaxation has settled once its forces are under 0.12 eV/Å and the next step promises under 0.03 eV, or once they are under 0.35 eV/Å and two steps have gained under 0.03 eV.", "check_against_measurements": {"summary": "This method failed its comparison with measurements on such contacts. Against published electron barriers of 13 contacts on GaN and AlN, it was 1.16 eV off (root mean square), though studies of n-type and p-type layers differ by more than that among themselves. Within one study, the difference between two contacts was 1.00 eV off, which is worse than the 0.42 eV of predicting none. AlGaN₂, BN, most compounds and interface energies are unchecked. That comparison came before the search was made to favour stoichiometric faces, and a rerun of most of its cases was still worse than predicting none. The calculated gaps of GaN and AlN are 3.15 and 5.61 eV, against a measured 3.43 (Liu et al., MRS Proceedings) and 6.02 (Physical Review B 82, 075208, 2010). So these values are this method's, and aren't known to be a real contact's.", "properties": {}}, "notes": ["with one cell, the barrier is that of the arrangement found, and another search could give a different one", "on this polar face the barrier is rough, as the potential's slope in the semiconductor's middle is followed in a straight line to the face", "every interface is clean and at 0 K; the search lets the outer 3 to 4 Å of each crystal mix, which for a reactive metal can take up most or all of the contact, as that may be only 11 Å thick", "the search is short and can miss the lowest arrangement, and the barriers have no image lowering or band bending", "the k-mesh is shifted to leave out the zone's centre, so states at a band's very edge aren't sampled; a negative barrier means that the Fermi level lies in the band, and its size is rough", "VASP supplied the band edges' small steps from the k-mesh to the true extrema, and the spin–orbit shift", "in choosing the cells, any more or less N than a stoichiometric face has was priced at whichever end of the semiconductor's range of chemical potentials favours it least", "the search could add or remove outer atoms, so the element that meets the contact needn't be the one that usually ends this face"], "electron_barrier_eV": 1.13, "hole_barrier_eV": 2.02, "hse06_band_gap_eV": 3.15, "interface_energy_J_per_m2": 1.14, "interface_energy_with_no_reservoir_J_per_m2": 2.22, "values_are": "means over the cells", "cells_without_a_result": 0, "barrier_standard_error_eV": 0.27, "barrier_standard_error_is": "from the 0.27 eV by which such a contact's cells usually scatter", "chemical_potentials_against_the_elements_eV": {"Ga": -0.65, "N": -0.65, "Ti": -1.1, "P": -1.47}, "cells": [{"contact_face": "(211)", "contact_strains_percent": [5.4, -0.7], "area_angstrom2": 70.4, "formula": "Ga64N69P25Ti39", "electron_barrier_eV": 1.13, "hole_barrier_eV": 2.02, "interface_energy_J_per_m2": 1.14, "rough_electron_barrier_at_the_opposite_face_eV": 0.56, "k_mesh": [4, 2, 1], "largest_force_eV_per_angstrom": 0.28, "relaxation_settled": true, "thickest_mixed_layer_angstrom": 0.0, "contact_atoms": 64, "contact_atoms_over_3.6_angstrom_from_the_semiconductors": 40, "structure_from_the_learned_potential": {"lattice_angstrom": [[6.377, 0.0, 0.0], [0.0, 11.045, 0.0], [0.367, -4.812, 36.114]], "species": ["P", "P", "P", "Ti", "P", "Ti", "P", "P", "Ti", "Ti", "Ti", "N", "Ti", "N", "P", "Ti", "Ti", "N", "N", "Ti", "N", "Ga", "N", "N", "Ga", "Ga", "N", "Ga", "Ga", "N", "Ga", "N", "Ga", "N", "N", "Ga", "N", "Ga", "Ga", "Ga", "Ga", "Ga", "Ga", "Ga", "Ga", "N", "N", "N", "N", "N", "N", "N", "N", "Ga", "Ga", "Ga", "Ga", "Ga", "Ga", "Ga", "Ga", "N", "N", "N", "N", "N", "N", "N", "N", "Ga", "Ga", "Ga", "Ga", "Ga", "Ga", "Ga", "Ga", "N", "N", "N", "N", "N", "N", "N", "N", "Ga", "Ga", "Ga", "Ga", "Ga", "Ga", "Ga", "Ga", "N", "N", "N", "N", "N", "N", "N", "N", "Ga", "Ga", "Ga", "Ga", "Ga", "Ga", "Ga", "Ga", "N", "N", "N", "N", "N", "N", "N", "N", "Ga", "Ga", "Ga", "Ga", "Ga", "Ga", "Ga", "Ga", "N", "N", "N", "N", "N", "N", "N", "N", "Ga", "Ga", "Ga", "Ga", "Ga", "Ga", "Ga", "Ga", "N", "N", "N", "N", "N", "N", "N", "N", "Ti", "Ti", "Ti", "Ti", "Ti", "Ti", "P", "P", "P", "P", "Ti", "Ti", "P", "P", "Ti", "Ti", "Ti", "Ti", "Ti", "Ti", "P", "P", "Ti", "Ti", "P", "P", "P", "P", "Ti", "Ti", "Ti", "Ti", "Ti", "Ti", "P", "P", "Ti", "Ti", "P", "P", "P", "P", "Ti", "Ti", "Ti", "Ti", "Ti", "Ti"], "cartesian_positions_angstrom": [[5.505, 3.672, -13.741], [2.246, 7.975, -13.743], [3.372, 1.019, -13.234], [1.155, 2.109, -13.179], [0.159, 10.666, -13.217], [4.157, 9.557, -13.14], [2.289, 4.441, -12.71], [5.448, 7.29, -12.548], [4.17, 3.106, -11.745], [1.626, 8.617, -11.399], [3.518, 6.089, -11.314], [3.384, 9.578, -11.159], [6.288, 0.448, -11.03], [4.717, 4.624, -10.745], [1.465, 2.307, -10.66], [3.134, 0.439, -10.736], [6.334, 5.704, -10.764], [1.96, 7.0, -10.46], [4.772, 1.481, -10.481], [4.915, 8.628, -10.408], [0.261, 9.678, -10.259], [4.718, 6.637, -8.679], [0.117, 5.795, -8.811], [3.075, 11.416, -8.738], [1.743, 6.822, -8.506], [4.783, 1.308, -8.467], [4.762, 8.595, -8.346], [1.44, 1.345, -8.404], [0.133, 9.514, -8.287], [6.321, 0.294, -7.654], [3.255, 9.756, -7.706], [3.236, 5.793, -7.666], [0.015, 4.258, -7.621], [4.811, 2.993, -7.546], [1.628, 8.517, -7.568], [3.196, 3.91, -7.898], [1.581, 3.015, -7.466], [0.015, 5.45, -5.557], [1.564, 8.284, -5.592], [-0.006, 0.104, -5.618], [1.618, 2.759, -5.477], [3.187, 5.625, -5.565], [4.787, 8.297, -5.262], [3.227, -0.092, -5.582], [4.781, 2.764, -5.505], [4.811, 6.447, -4.909], [6.373, 9.268, -4.976], [4.766, 0.923, -4.904], [6.383, 3.601, -4.81], [1.574, 6.464, -4.915], [3.154, 9.115, -4.816], [1.634, 0.896, -4.93], [3.202, 3.756, -4.939], [4.783, 6.443, -2.917], [6.377, 9.204, -2.917], [4.783, 0.92, -2.917], [6.377, 3.682, -2.917], [1.594, 6.443, -2.917], [3.188, 9.204, -2.917], [1.594, 0.92, -2.917], [3.188, 3.682, -2.917], [0.0, 5.522, -2.277], [1.594, 8.284, -2.277], [0.0, 0.0, -2.277], [1.594, 2.761, -2.277], [3.188, 5.522, -2.277], [4.783, 8.284, -2.277], [3.188, 0.0, -2.277], [4.783, 2.761, -2.277], [0.0, 5.522, -0.32], [1.594, 8.284, -0.32], [0.0, 0.0, -0.32], [1.594, 2.761, -0.32], [3.188, 5.522, -0.32], [4.783, 8.284, -0.32], [3.188, 0.0, -0.32], [4.783, 2.761, -0.32], [4.783, 6.443, 0.32], [6.377, 9.204, 0.32], [4.783, 0.92, 0.32], [6.377, 3.682, 0.32], [1.594, 6.443, 0.32], [3.188, 9.204, 0.32], [1.594, 0.92, 0.32], [3.188, 3.682, 0.32], [4.783, 6.443, 2.277], [6.377, 9.204, 2.277], [4.783, 0.92, 2.277], [6.377, 3.682, 2.277], [1.594, 6.443, 2.277], [3.188, 9.204, 2.277], [1.594, 0.92, 2.277], [3.188, 3.682, 2.277], [0.0, 5.522, 2.917], [1.594, 8.284, 2.917], [0.0, 0.0, 2.917], [1.594, 2.761, 2.917], [3.188, 5.522, 2.917], [4.783, 8.284, 2.917], [3.188, 0.0, 2.917], [4.783, 2.761, 2.917], [-0.004, 5.529, 4.868], [1.594, 8.281, 4.874], [0.012, -0.007, 4.853], [1.592, 2.769, 4.856], [3.185, 5.536, 4.87], [4.784, 8.281, 4.873], [3.193, -0.006, 4.86], [4.784, 2.775, 4.862], [4.782, 6.441, 5.542], [6.376, 9.204, 5.521], [4.796, 0.921, 5.467], [6.381, 3.692, 5.515], [1.585, 6.44, 5.537], [3.188, 9.199, 5.518], [1.599, 0.925, 5.491], [3.18, 3.695, 5.5], [4.816, 0.92, 7.387], [1.612, 0.937, 7.425], [3.157, 3.709, 7.435], [-0.001, 9.193, 7.47], [1.564, 6.438, 7.491], [0.011, 3.702, 7.459], [4.784, 6.441, 7.501], [3.194, 9.188, 7.47], [4.761, 2.767, 7.989], [3.223, 0.027, 8.024], [0.025, 0.01, 8.089], [1.588, 8.272, 8.117], [1.594, 2.76, 8.106], [4.788, 8.277, 8.139], [3.17, 5.537, 8.151], [6.36, 5.509, 8.206], [4.736, 2.781, 9.868], [3.314, 0.02, 9.929], [0.069, 0.018, 10.018], [1.627, 8.302, 10.058], [1.587, 2.741, 10.061], [3.136, 5.569, 10.09], [4.741, 8.327, 10.104], [6.326, 5.441, 10.196], [3.173, 9.302, 10.578], [6.312, 3.51, 10.675], [3.175, 3.691, 10.642], [6.376, 9.232, 10.672], [4.88, 0.99, 10.696], [1.695, 0.898, 10.726], [1.54, 6.438, 10.827], [4.73, 6.474, 10.825], [5.753, 1.99, 12.27], [2.332, 0.228, 12.523], [3.64, 3.803, 12.551], [0.386, 9.266, 12.582], [4.601, 6.512, 12.832], [1.407, 6.573, 12.84], [2.77, 8.686, 13.249], [6.004, 4.48, 13.313], [3.736, 1.696, 13.928], [0.431, 0.371, 13.976], [4.6, 10.066, 14.197], [1.471, 3.053, 14.198], [2.752, 5.222, 14.42], [5.9, 7.888, 14.448], [1.42, 9.374, 15.322], [4.62, 3.734, 15.329], [3.56, 7.344, 15.518], [0.382, 5.767, 15.527], [2.374, 1.023, 15.976], [5.554, 1.044, 16.012], [3.769, 10.059, 16.383], [0.592, 3.044, 16.373], [5.677, 8.561, 17.001], [2.495, 4.539, 17.001], [4.819, 5.804, 17.026], [1.633, 7.298, 17.03], [3.764, 2.389, 17.487], [0.577, 10.708, 17.486], [2.454, 9.283, 18.257], [5.639, 3.818, 18.25], [1.388, 1.811, 18.565], [4.584, 0.254, 18.58], [0.235, 6.486, 18.873], [3.422, 6.608, 18.87], [1.621, 4.467, 19.294], [4.834, 8.606, 19.292], [3.522, 2.988, 20.07], [0.335, 10.109, 20.064], [2.665, 0.354, 20.134], [5.866, 1.714, 20.128], [1.62, 7.934, 20.376], [4.792, 5.161, 20.39], [0.291, 3.758, 21.252], [3.51, 9.334, 21.224], [5.661, 7.345, 21.374], [2.452, 5.76, 21.353], [4.433, 0.983, 21.964], [1.217, 1.074, 22.003]]}, "structure_relaxed_in_r2scan": {"lattice_angstrom": [[6.377, 0.0, 0.0], [0.0, 11.045, 0.0], [0.038, -4.174, 35.785]], "species": ["P", "P", "P", "Ti", "P", "Ti", "P", "P", "Ti", "Ti", "Ti", "N", "Ti", "N", "P", "Ti", "Ti", "N", "N", "Ti", "N", "Ga", "N", "N", "Ga", "Ga", "N", "Ga", "Ga", "N", "Ga", "N", "Ga", "N", "N", "Ga", "N", "Ga", "Ga", "Ga", "Ga", "Ga", "Ga", "Ga", "Ga", "N", "N", "N", "N", "N", "N", "N", "N", "Ga", "Ga", "Ga", "Ga", "Ga", "Ga", "Ga", "Ga", "N", "N", "N", "N", "N", "N", "N", "N", "Ga", "Ga", "Ga", "Ga", "Ga", "Ga", "Ga", "Ga", "N", "N", "N", "N", "N", "N", "N", "N", "Ga", "Ga", "Ga", "Ga", "Ga", "Ga", "Ga", "Ga", "N", "N", "N", "N", "N", "N", "N", "N", "Ga", "Ga", "Ga", "Ga", "Ga", "Ga", "Ga", "Ga", "N", "N", "N", "N", "N", "N", "N", "N", "Ga", "Ga", "Ga", "Ga", "Ga", "Ga", "Ga", "Ga", "N", "N", "N", "N", "N", "N", "N", "N", "Ga", "Ga", "Ga", "Ga", "Ga", "Ga", "Ga", "Ga", "N", "N", "N", "N", "N", "N", "N", "N", "Ti", "Ti", "Ti", "Ti", "Ti", "Ti", "P", "P", "P", "P", "Ti", "Ti", "P", "P", "Ti", "Ti", "Ti", "Ti", "Ti", "Ti", "P", "P", "Ti", "Ti", "P", "P", "P", "P", "Ti", "Ti", "Ti", "Ti", "Ti", "Ti", "P", "P", "Ti", "Ti", "P", "P", "P", "P", "Ti", "Ti", "Ti", "Ti", "Ti", "Ti"], "cartesian_positions_angstrom": [[5.753, 3.045, -13.281], [2.494, 7.185, -13.235], [3.723, 0.326, -12.872], [1.406, 1.56, -12.811], [0.533, 9.787, -12.876], [4.467, 8.798, -12.972], [2.613, 3.674, -12.493], [5.434, 6.608, -12.134], [4.358, 2.59, -11.208], [1.146, 8.028, -11.041], [3.158, 5.51, -11.01], [2.857, 8.985, -9.983], [5.789, -0.294, -10.998], [4.158, 4.142, -10.004], [1.098, 1.34, -10.388], [2.93, -0.233, -10.713], [6.087, 5.408, -10.123], [1.546, 6.234, -10.047], [4.416, 0.852, -10.037], [4.564, 8.098, -10.311], [-0.16, 9.128, -9.95], [4.751, 6.477, -8.11], [-0.017, 5.481, -7.551], [3.144, 11.023, -7.45], [1.612, 6.407, -8.087], [4.749, 0.907, -8.11], [4.717, 8.317, -7.428], [1.577, 0.958, -8.074], [-0.026, 9.21, -8.026], [6.362, 0.011, -7.451], [3.068, 9.181, -8.034], [3.2, 5.527, -7.433], [0.13, 3.582, -8.3], [4.895, 2.727, -7.481], [1.525, 8.234, -7.413], [3.387, 3.734, -8.161], [1.747, 2.802, -7.5], [-0.012, 5.502, -5.545], [1.566, 8.266, -5.469], [-0.009, 0.016, -5.495], [1.639, 2.79, -5.535], [3.193, 5.52, -5.494], [4.76, 8.297, -5.483], [3.17, 0.007, -5.505], [4.82, 2.759, -5.529], [4.788, 6.449, -4.878], [6.361, 9.214, -4.865], [4.769, 0.918, -4.873], [6.405, 3.679, -4.882], [1.581, 6.422, -4.875], [3.161, 9.21, -4.865], [1.588, 0.939, -4.878], [3.228, 3.682, -4.868], [4.783, 6.443, -2.917], [6.377, 9.204, -2.917], [4.783, 0.92, -2.917], [6.377, 3.682, -2.917], [1.594, 6.443, -2.917], [3.188, 9.204, -2.917], [1.594, 0.92, -2.917], [3.188, 3.682, -2.917], [0.0, 5.522, -2.277], [1.594, 8.284, -2.277], [0.0, 0.0, -2.277], [1.594, 2.761, -2.277], [3.188, 5.522, -2.277], [4.783, 8.284, -2.277], [3.188, 0.0, -2.277], [4.783, 2.761, -2.277], [0.0, 5.522, -0.32], [1.594, 8.284, -0.32], [0.0, 0.0, -0.32], [1.594, 2.761, -0.32], [3.188, 5.522, -0.32], [4.783, 8.284, -0.32], [3.188, 0.0, -0.32], [4.783, 2.761, -0.32], [4.783, 6.443, 0.32], [6.377, 9.204, 0.32], [4.783, 0.92, 0.32], [6.377, 3.682, 0.32], [1.594, 6.443, 0.32], [3.188, 9.204, 0.32], [1.594, 0.92, 0.32], [3.188, 3.682, 0.32], [4.783, 6.443, 2.277], [6.377, 9.204, 2.277], [4.783, 0.92, 2.277], [6.377, 3.682, 2.277], [1.594, 6.443, 2.277], [3.188, 9.204, 2.277], [1.594, 0.92, 2.277], [3.188, 3.682, 2.277], [0.0, 5.522, 2.917], [1.594, 8.284, 2.917], [0.0, 0.0, 2.917], [1.594, 2.761, 2.917], [3.188, 5.522, 2.917], [4.783, 8.284, 2.917], [3.188, 0.0, 2.917], [4.783, 2.761, 2.917], [-0.005, 5.53, 4.877], [1.593, 8.282, 4.884], [0.012, -0.007, 4.86], [1.592, 2.77, 4.865], [3.184, 5.536, 4.878], [4.783, 8.281, 4.882], [3.194, -0.006, 4.868], [4.784, 2.776, 4.871], [4.781, 6.442, 5.539], [6.375, 9.204, 5.519], [4.798, 0.923, 5.458], [6.382, 3.694, 5.509], [1.586, 6.442, 5.532], [3.189, 9.2, 5.515], [1.6, 0.926, 5.482], [3.181, 3.696, 5.495], [4.822, 0.922, 7.388], [1.613, 0.934, 7.428], [3.159, 3.707, 7.445], [-0.004, 9.194, 7.485], [1.566, 6.438, 7.5], [0.012, 3.7, 7.47], [4.78, 6.444, 7.514], [3.196, 9.19, 7.481], [4.764, 2.766, 7.979], [3.228, 0.029, 8.003], [0.027, 0.01, 8.081], [1.59, 8.275, 8.107], [1.597, 2.755, 8.091], [4.785, 8.278, 8.143], [3.169, 5.536, 8.149], [6.36, 5.513, 8.19], [4.746, 2.775, 9.878], [3.324, 0.037, 9.92], [0.075, 0.024, 10.039], [1.629, 8.305, 10.069], [1.588, 2.731, 10.074], [3.128, 5.565, 10.119], [4.734, 8.334, 10.141], [6.325, 5.444, 10.202], [3.164, 9.326, 10.578], [6.322, 3.526, 10.645], [3.179, 3.685, 10.625], [6.377, 9.23, 10.663], [4.884, 0.998, 10.687], [1.716, 0.884, 10.711], [1.529, 6.448, 10.824], [4.728, 6.471, 10.832], [5.736, 2.025, 12.318], [2.383, 0.105, 12.504], [3.639, 3.729, 12.53], [0.413, 9.29, 12.57], [4.569, 6.422, 12.851], [1.393, 6.634, 12.856], [2.773, 8.677, 13.307], [5.977, 4.401, 13.347], [3.736, 1.64, 13.96], [0.471, 0.363, 13.999], [4.652, 10.003, 14.274], [1.493, 3.033, 14.267], [2.738, 5.19, 14.385], [5.922, 7.858, 14.419], [1.411, 9.374, 15.349], [4.586, 3.679, 15.348], [3.544, 7.277, 15.513], [0.356, 5.768, 15.508], [2.394, 0.99, 16.003], [5.574, 1.013, 16.022], [3.757, 10.044, 16.428], [0.568, 3.004, 16.42], [5.688, 8.559, 17.033], [2.479, 4.494, 17.036], [4.81, 5.782, 17.02], [1.628, 7.245, 17.03], [3.73, 2.372, 17.54], [0.546, 10.677, 17.534], [2.402, 9.232, 18.269], [5.591, 3.822, 18.278], [1.346, 1.745, 18.594], [4.53, 0.261, 18.605], [0.242, 6.456, 18.896], [3.412, 6.584, 18.873], [1.615, 4.45, 19.318], [4.829, 8.553, 19.296], [3.441, 2.99, 20.186], [0.267, 10.022, 20.139], [2.617, 0.315, 20.152], [5.823, 1.676, 20.17], [1.588, 7.936, 20.41], [4.767, 5.128, 20.388], [0.28, 3.707, 21.237], [3.528, 9.291, 21.197], [5.701, 7.237, 21.46], [2.396, 5.838, 21.346], [4.389, 0.93, 21.978], [1.182, 0.963, 22.054]]}}], "notes_on_the_results": {"notes": ["the search could add or remove atoms at the chemical potentials given, as if from a reservoir, and the interface energy includes what that gained; had the two crystals been their only source, with pure elements left over, the same cells would give 2.22 J/m², or less if those elements reacted in turn"]}, "run_times": ["structure search with the learned potential PET-MAD (197 atoms): 1,225 s on 16 vCPUs (AMD EPYC).", "r²SCAN relaxation in our DFT code (197 atoms): 974 s on 16 vCPUs (AMD EPYC).", "r²SCAN single point in our DFT code (197 atoms): 1,180 s on 16 vCPUs (AMD EPYC)."]}